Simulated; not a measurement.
{"formula": "KCuCrCl6", "space_group": "C2", "property": "magnetic ordering temperature, exchange couplings and magnons", "method": {"name": "r²SCAN+U+rVV10 (U = 3 eV on Cu and 1 eV on Cr) fit to collinear orders' energies, with a classical Monte Carlo", "program": "The DFT code and UppASD 6.0.2", "known_error": "On oxides and fluorides with a U it was mostly too low, and came within a quarter of the measured ordering temperature for 7 of 9 in our first test but only 1 of 11 in a second, where it gave 0.1 to 2 times the measured one, and it was far too high for a ferromagnetic iodide."}, "notes": ["These values belong to the calculated collinear order, which may well not be the real one, and another order would have others.", "The couplings are from the energies of collinear orders, with the relaxed crystal held. 13 runs were made, in cells of up to 36 atoms. The k-meshes have 12 to 24 points.", "Without a U, this fit gave KCuF₃ five times its measured temperature, so with spins on Cu its temperatures may be far too high.", "The Curie–Weiss temperature is much rougher than an ordering temperature, and can have the wrong sign where couplings compete.", "A coupling's neighbours are the number of such pairs that an atom of its first site has, on average.", "With a U the couplings and magnons may still be too strong. Classical spins order too low, which can hide that in the temperature.", "The remaining notes are on the crystal's structure and ground state.", "In our tests on five chlorides and bromides, the gap in r²SCAN with a U was up to 1.5 eV too narrow.", "r²SCAN+U+rVV10 can choose the wrong magnetic order, or give one to a crystal that really has none.", "With a U, an order of the d orbitals can distort a crystal far more than it really does."], "caution": "Some of these results are doubtful; see the notes after them.", "structure": {"cell": {"a": 6.387, "b": 10.41, "c": 6.828, "beta": 92.82}, "sites": [["K", "2a", 0, 0, 0], ["Cu", "2b", 0, 0.3178, 0.5], ["Cr", "2b", 0, 0.6542, 0.5], ["Cl", "4c", 0.1263, 0.4817, 0.7016], ["Cl", "4c", 0.1626, 0.7979, 0.7169], ["Cl", "4c", 0.1903, 0.1633, 0.6781]], "relaxed_in": "r²SCAN+U+rVV10 (U = 3 eV on Cu and 1 eV on Cr)", "starting_structure": "a calculated one from the Alexandria database"}, "values": {"neel_temperature_K": 13, "mean_field_temperature_K": 53, "curie_weiss_temperature_K": -24, "model_keeps_the_order": true, "magnon_bandwidth_meV": 27, "fastest_magnon_speed_km_per_s": 3.3, "mean_spins_with_what_they_induce_μB": {"Cu": 1.0, "Cr": 3.0}, "chief_couplings": [{"pair": "Cu–Cr", "distance_Å": 3.5, "neighbours": 1, "spins": "parallel", "J_meV": 1.65}, {"pair": "Cu–Cr", "distance_Å": 3.62, "neighbours": 2, "spins": "opposed", "J_meV": -6.19}, {"pair": "Cu–Cu", "distance_Å": 6.11, "neighbours": 4, "spins": "opposed", "J_meV": 0.1}, {"pair": "Cr–Cr", "distance_Å": 6.11, "neighbours": 4, "spins": "opposed", "J_meV": 0.06}]}, "ground_state": {"method": "r²SCAN+U+rVV10", "program": "dft", "energy_above_hull_meV_per_atom": 35, "magnetic_order": "antiferromagnetic", "kind_of_order_is_decided_in_this_method": false}, "notes_on_the_results": {"notes": ["They are fitted to E = −Σ J e·e over pairs of unit vectors, so a positive J favours parallel spins. There are 7 couplings, out to 6.8 Å, which take in those of longer bonds. Of the couplings, 3 are too small to tell from none, and taken as none. The fit has no separate term for one bond within that reach, at 6.83 Å, so its coupling is either missing or taken in by others. The fit misses the energies by 0.05 meV per spin, where those energies span 14 meV per spin.", "All of one atom's couplings add up to: Cu +13.6, Cr +13.8 meV. In such a sum each counts as positive where it favours this order. In the model, parallel spins lie 12 meV per spin above this order, with the structure held.", "In the model this order is stable against every small turn, so no spiral, canting or other order lies lower.", "In one direction its order has next to no stiffness, since its layers or chains are hardly coupled or since couplings cancel, and a lone layer or chain of such spins never quite orders. So the Monte Carlo's figure is only an estimate: the temperature at which the order spreads across the finite sample that was simulated, or across one of its layers. Whether and where the real crystal orders would depend on its anisotropy and on quantum fluctuations, which are left out.", "The magnons are from linear spin-wave theory without anisotropy. The long waves' speed in the slowest direction couldn't be settled.", "With the same couplings, quantum spins that all had one S would have mean-field and Curie–Weiss temperatures (S + 1)/S times as large as these classical ones. But the model's moments differ in size, and if the real spins do too, no such factor holds.", "The remaining notes are on the crystal's structure and ground state.", "The crystal's relaxation began in space group P312 with 9 atoms in the primitive cell, and didn't keep that symmetry.", "The magnetic order is undecided, since the lowest states are too close to rank with confidence."]}, "run_times": {"this_property": ["r²SCAN+U+rVV10 single point, 13 runs (spin-polarised): from 8 s (18 atoms, 24 k-points) to 48 s (36 atoms, 12 k-points) on 16 vCPUs, summing to 3.9 min.", "UppASD, classical Heisenberg Monte Carlo temperature scan with the model's ground state and spin waves (4 spins and 14 couplings per cell, supercells of some thousands of spins): 24 s on 16 vCPUs (AMD EPYC).", "Together these used 69 vCPU-minutes."]}}